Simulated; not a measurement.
{"formula": "ZrAg4Zn5", "space_group": "P4/mmm", "property": "optical response and colour of a metal", "method": {"name": "r²SCAN", "program": "dft", "known_error": "In our tests on 21 metals, its reflectance near 633 nm missed the measured one by 4 percentage points in the median, but by 19 to 28 in copper, TiN and AuAl₂, and in an earlier test by 38 in VN."}, "notes": ["The spectrum is that of independent particles, without local fields or spin–orbit coupling. The free electrons' damping isn't calculated, but taken as 0.1 eV. The transitions between bands are smeared by 0.1 eV, and their lifetimes, which would smooth peaks and dips, are left out.", "A reflectance is a flat surface's at normal incidence, and the colour is that of its mirror reflection in daylight. They and ε are means over polarisations. The film is free-standing and has that mean ε, and the sunlight is AM1.5G. The sphere is far smaller than the wavelength, and a value for a range is a mean over photon energy. The dip is the lowest clear local minimum from 390 to 750 nm, and its place is only rough.", "r²SCAN puts the filled d bands of Ag too high, so any transitions from them begin too low, in a true metal by some tenths of an eV.", "The lowest plasmon is taken as the first energy at which ε₁ rises through zero with an ε₂ under 2, or under 5 if that zero is sharp. The strongest peak of energy loss can lie far higher. Over 8 eV ε₁ often grazes zero, so the plasmon can be many eV wide, and another zero could have counted. Its energy hasn't been tested against measurement."], "structure": {"cell": {"a": 3.063, "c": 17.126}, "sites": [["Zr", "1a", 0, 0, 0], ["Ag", "2g", 0, 0, 0.2092], ["Ag", "2g", 0, 0, 0.4034], ["Zn", "1d", 0.5, 0.5, 0.5], ["Zn", "2h", 0.5, 0.5, 0.1133], ["Zn", "2h", 0.5, 0.5, 0.3059]], "relaxed_in": "r²SCAN", "starting_structure": "a calculated one from the Alexandria database"}, "values": {"unscreened_plasma_energy_of_free_electrons_eV": 6.49, "least_unscreened_plasma_energy_over_polarisations_eV": 5.49, "polarisation_of_plasmon_and_onset": "across c", "lowest_plasmon_eV": 12.22, "interband_onset_eV": null, "reflectance_percent": {"450 nm": 49, "550 nm": 56, "633 nm": 74, "650 nm": 77}, "permittivity_at_633_nm": {"ε1": -11, "ε2": 7.6}, "dip_in_reflectance": {"wavelength_nm": 460, "reflectance_percent": 49}, "interband_ε2": {"0.5 eV": 94, "0.75 eV": 68, "1 eV": 47, "1.25 eV": 23, "1.5 eV": 12, "2 eV": 7.1, "3 eV": 12, "5 eV": 5.1}, "plasmonic_quality_−ε1/ε2_at_633_nm": 1.5, "colour_CIELAB": {"L*": 81, "a*": 9, "b*": 9, "C*": 13}, "sunlight_absorbed_by_an_opaque_piece_percent": 26, "daylight_through_a_10_nm_film_percent": 40, "width_of_hyperbolic_range_eV": 0.0, "absorption_of_a_small_sphere_in_water_um2_per_um3": {"400 to 700 nm": 22, "700 to 1350 nm": 2.1}, "mean_interband_ε2_from_800_to_2500_nm": 46}, "ground_state": {"method": "r²SCAN", "program": "dft", "energy_above_hull_meV_per_atom": 60, "magnetic_order": "none"}, "notes_on_the_results": {"notes": ["The free electrons' plasma energy is 6.49 eV (6.9 across c and 5.5 along c). The plasmon is given for light polarised across c, where the crystal conducts best. With the transitions between bands, the lowest plasmon lies at 12.22 eV, where that polarisation's ε₁ rises through zero and ε₂, with the free electrons' part, is 1.3.", "Up to 8 eV, the mean ε₂ of the transitions between bands has a local peak of 12 at 2.9 eV. For light polarised across c, the ε₂ of the transitions between bands is already over 1 at 0.3 eV, the lowest energy that is looked at, so no onset is given. A clear window, in which it stays under 1 just above the plasmon, is looked for only where the plasmon lies under 5 eV.", "At 633 nm, depending on the polarisation, it reflects 75% across c and 72% along c, a contrast of 4 points by the unrounded values.", "The absorption of a small sphere of it in water has no strong, clear peak between 0.5 and 5 eV, but rises to 103 μm² per μm³ by 5 eV. The sphere's plasmon needs ε₁ near −3.5 and a small ε₂."]}, "run_times": {"this_property": ["r²SCAN single point with independent-particle optics (10 atoms, 392 k-points, 131 bands, k·p interpolation between the k-points): 2.1 min on 4 vCPUs (AMD EPYC)."]}}